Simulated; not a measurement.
{"formula": "SrIrSbO6", "space_group": "P-31c", "property": "magnetic ground state among collinear orders", "method": {"name": "r²SCAN", "program": "dft", "known_error": "On insulators without a U in our tests, it told rightly whether a magnet has a net moment or is an antiferromagnet in 124 of 135, missed measured ordered moments by 0.4 μB on average, and gave an order to 9 of 22 that really have none. Its competing phases and elements may have used one too. Put on one zero, their energies agreed within 0.13 meV per atom in nine of ten, but about one magnetic run in fifty ended in another state."}, "notes": ["The moments are spins alone, and a site's is that within a sphere whose radius is about 0.4 of its atom's shortest bond. That holds only a third to three quarters of a 4d or 5d ion's spin.", "The values with spin–orbit coupling rest on a further run, with no atom moved and the spins started along c. All the others leave it out.", "With spin–orbit coupling a gap in r²SCAN is usually too narrow, so it needn't be nearer the real one than the gap without.", "The magnetic orders were compared without spin–orbit coupling, which is strong on Ir, and can change which is lowest."], "caution": "Some of these results are doubtful; see the notes after them.", "values": {"magnetic_order": "antiferromagnetic", "kind_of_order_is_decided_in_this_method": false, "net_moment_μB_per_formula_unit": 0.0, "site_moments_μB": {"Ir": [0.85, -0.85], "O": [0.11, -0.11]}, "with_spin_orbit": {"sizes_of_spin_moments_μB": {"Ir": 0.79}}, "without_it_on_the_same_k_points": {"sizes_of_spin_moments_μB": {"Ir": 0.85}}, "list_of_orders": [{"order": "the ground state's order (spins opposed in none of the Ir–Ir pairs at 5.27 Å and all at 6.16 Å)", "energy_meV_per_magnetic_atom": -0.4}, {"order": "spins opposed in none of the Ir–Ir pairs at 5.27 Å and half at 6.16 Å", "energy_meV_per_magnetic_atom": -0.2}, {"order": "parallel spins", "energy_meV_per_magnetic_atom": 0}, {"order": "spins opposed in 2/3 of the Ir–Ir pairs at 5.27 Å and 1/3 at 6.16 Å", "energy_meV_per_magnetic_atom": 16.7}]}, "structure": {"cell": {"a": 5.274, "c": 10.719}, "sites": [["Sr", "2b", 0, 0, 0], ["Ir", "2c", "1/3", "2/3", 0.25], ["Sb", "2d", "2/3", "1/3", 0.25], ["O", "12i", 0.0047, 0.3797, 0.148]], "relaxed_in": "r²SCAN", "starting_structure": "a calculated one from the Alexandria database"}, "ground_state": {"method": "r²SCAN", "program": "dft", "energy_above_hull_meV_per_atom": 34}, "notes_on_the_results": {"notes": ["By their coarse meshes of k-points, the list's energies can be several meV off.", "The magnetic order is undecided, since the lowest states are too close to rank with confidence. One of them has a net moment of 2.0 μB per formula unit, and the values are for another. Spins are parallel out to 5.27 Å, and opposed in all of the Ir–Ir pairs at 6.16 Å and in all at 8.11 Å. The spins form alternating (001) layers, 5.4 Å apart.", "This is the lowest state found from seven collinear starts. The list's distances and energies, per Ir, are from rougher runs with fewer k-points, on the structure relaxed from parallel spins. With the full k-points, and relaxed only where that promised a gain, this state lies 0.4 meV per Ir below parallel spins. Relaxing this order promised next to no gain, so its structure is the one to which the parallel start relaxed. The list leaves out further states, from +17.0 up.", "Without a U, the gap in r²SCAN of a compound with moments on an open d shell can be several times too narrow.", "By the formula's charges, its Ir has four 5d electrons, and in an octahedron spin–orbit coupling usually leaves such an ion with no moment (J = 0). So the real crystal may well have no moments on Ir, and no order of them. In our tests K₂OsBr₆ and Ba₂YIrO₆ kept their moments even with the coupling, though both are really non-magnetic (Warzanowski et al., doi:10.1103/PhysRevB.108.125120, 2023; and Hammerath et al., arXiv:1707.06027, 2017)."]}}